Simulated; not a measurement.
{"formula": "AlCrIrO6", "space_group": "P4_2nm", "property": "a calculation that gave no result", "of": {"calculation": "magnetocrystalline anisotropy", "settings": {"functional": "r2SCAN", "self-consistent": false}}, "method": {"name": "magnetocrystalline anisotropy, for the crystal as relaxed in r²SCAN+U (U = 1 eV on Cr)", "program": "dft"}, "notes": ["The remaining notes are on the crystal's structure and ground state.", "With spin–orbit coupling a gap in r²SCAN+U is usually too narrow, so it needn't be nearer the real one than the gap without.", "The magnetic orders were compared without spin–orbit coupling, which is strong on Ir, and can change which is lowest.", "r²SCAN+U can choose the wrong magnetic order, or give one to a crystal that really has none."], "caution": "The crystal's structure or ground state is in some doubt; see the notes after the results.", "structure": {"cell": {"a": 4.436, "c": 8.898}, "sites": [["Al", "2a", 0, 0, 0], ["Cr", "2a", 0, 0, 0.3324], ["Ir", "2a", 0, 0, 0.6674], ["O", "4c", 0.1949, 0.1949, 0.8372], ["O", "4c", 0.196, 0.196, 0.1636], ["O", "4c", 0.1998, 0.1998, 0.498]], "relaxed_in": "r²SCAN+U (U = 1 eV on Cr)", "starting_structure": "a calculated one from the Alexandria database"}, "ground_state": {"method": "r²SCAN+U", "program": "dft", "energy_above_hull_meV_per_atom": 15, "magnetic_order": "antiferromagnetic"}, "notes_on_the_results": {"notes": ["The anisotropy is not settled, since spin–orbit coupling cants the spins or mixes the levels too strongly for second variation to hold. Second variation gives K = −0.69 MJ/m³, which isn't given as a value. Spin–orbit coupling is added to the collinear state by second variation. In r²SCAN the spin moments within atomic spheres are Cr ±1.97, Ir ±0.31, O1 ±0.13, O2 ±0.08, O3 ±0.10 μB. This calculation leaves out the U, so its moments and gap differ from the ground state's. The magnetic atoms are taken to be those of Cr. Without spin–orbit coupling, and on a rough k-mesh, the gap is about 0.2 eV. The finest k-mesh has 2,025 points, with 191 empty bands and a smearing of 0.05 eV.", "The remaining notes are on the crystal's structure and ground state.", "The crystal has moments on Ir, which has no U, and in our tests on such compounds so narrow a gap in r²SCAN+U was typically a seventh of HSE06's."]}, "run_times": {"this_calculation": ["r²SCAN single point with force-theorem magnetic anisotropy, 3 runs (36 atoms, 75 k-points, spin-polarised): from 1.7 min to 12 min (2,025-point k-mesh for the non-self-consistent bands) on 16 vCPUs (AMD EPYC), summing to 19 min.", "pymatgen, Ewald sums of magnetic dipoles: 1 s on 4 vCPUs (AMD EPYC).", "Together these used 5.0 vCPU-hours."]}}